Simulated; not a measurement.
{"formula": "YZr2Co2", "space_group": "I4/mmm", "property": "Bader charges", "method": {"name": "r²SCAN, with Bader's analysis of the density", "program": "our DFT code", "known_error": "In our tests on over 100 crystals, our DFT code's and VASP's mean charges of an element differed by 0.01 e in the median, and by about 0.3 e at most, in perchlorates, where our DFT code's match a calculation with all the electrons."}, "notes": ["A Bader charge is not an oxidation state: in a salt it's usually smaller, and in an alloy it also counts how the atoms share the space.", "Our own script averages the atoms' charges, and gives any maximum of the density on a bond between two like atoms of a non-metal or metalloid to those atoms.", "Electrons between the atoms, as in an electride, count as an atom's unless the density has a maximum there.", "The remaining notes are on the crystal's structure and ground state.", "r²SCAN puts the magnetic metals Cr, Fe and Co too low in energy beside many of their compounds, so one that has been made can seem unstable, most of all where that element is among its competing phases."], "caution": "The crystal's structure or ground state is in some doubt; see the notes after the results.", "values": {"mean_charges_e": {"Y": 1.56, "Zr": 1.0, "Co": -1.78}, "mean_basin_volumes_Å3": {"Y": 17.1, "Zr": 17.0, "Co": 23.3}}, "structure": {"cell": {"a": 4.409, "c": 10.068}, "sites": [["Y", "2a", 0, 0, 0], ["Zr", "4d", 0, 0.5, 0.25], ["Co", "4e", 0, 0, 0.3912]], "relaxed_in": "r²SCAN", "starting_structure": "a calculated one from the Alexandria database"}, "ground_state": {"method": "r²SCAN", "program": "our DFT code", "energy_above_hull_meV_per_atom": 156, "magnetic_order": "antiferromagnetic", "kind_of_order_is_decided_in_this_method": false}, "notes_on_the_results": {"notes": ["The remaining notes are on the crystal's structure and ground state.", "The magnetic order is undecided, since the lowest states are too close to rank with confidence. DFT often gives a metal weak moments that the real one lacks, so this one's may not be real."]}, "run_times": {"this_property": ["Our DFT code, r²SCAN single point with Bader charges (10 atoms, 486 k-points, spin-polarised): 43 s on 16 vCPUs (AMD EPYC)."]}}